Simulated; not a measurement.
{"step": "Ru(C6H6)(chd)* → Ru(chd)* + C6H6*", "covered_by": "CH3*, 10 in the cell, or 6.2 a nm²", "abbreviations": {"chd": "1,3-cyclohexadiene, C6H8", "C6H6": "benzene, C6H6"}, "face": "RuAl(100)", "about": "Part of a network of reactions for the thermal atomic layer deposition of RuAl on itself. The slab was cut from the crystal at rev-vdW-DF2's lattice (a = 2.993 Å), and is 8.8 Å thick, with its lowest 57% of atoms held and Al outermost. In rev-vdW-DF2 it had the lowest surface energy of 8 endings of 5 low-index faces that aren't polar, each in its smallest cell, at chemical potentials midway between those of the film's equilibria with its two neighbouring solids. In rev-vdW-DF2's tests of this slab with Cl, CO and an adatom, a finer k-mesh than the energies' moved an energy of adsorption by up to 0.02 eV (0.9%), a wider cell (where the site was the same) by 0.02 eV (0.9%), and more held layers by 0.02 eV (1.2%), where the percentages are of those energies' mean size.", "method": "Plane-wave PAW DFT in our DFT code. rev-vdW-DF2 made the structures and vibrations, from starts that learned potentials proposed, and r²SCAN+rVV10, optB88-vdW and RPBE are single points on those structures. optB88-vdW is close kin to rev-vdW-DF2, so their agreement shows little. RPBE has no dispersion, so it binds large fragments too weakly, to the slab and to each other. A star marks what is adsorbed. Energies are electronic, with no zero-point energy unless they say so. PET-MAD ran with D3 dispersion. The slab is Al72Ru54, with its lowest 72 atoms held, in a cell of 1.61 nm² by 30 Å, with a dipole correction. Its k-mesh is 2×2 shifted for structures and 3×3 for energies, which are extrapolated from a Gaussian smearing of 0.2 eV. Each energy had a search for lower electronic states. rev-vdW-DF2's also tested for a magnet, and the other methods have spin only where it found one. In a bond or a structure the slab's atoms are marked (s) and the layer's (l), and z is from the slab's highest atom under the layer alone. Atoms count as bonded within 1.22 times the sum of their covalent radii plus 0.1 Å, and hollows of different stacking aren't told apart. Wavenumbers are with the slab held still, so by the reduced mass the stretch of a bond to one of its atoms is too low, by up to about half where that atom is much the lighter. The layer is held still too, so the stretch of a heavy atom's bond to one of its light atoms can be several times too low. The layer's copies are spectators, and whatever the equation names is added to them. Every structure has that same count, which stay whole on the slab but are arranged anew, and its energy is taken against the layer alone, as its own search arranged it, which needn't be the lowest way. What is added can squeeze the spectators into the rest of a small cell, which can cost more than on a wide face at this coverage. Only a metal atom that is added, bare or in a complex, may bond to spectators, and not if one of its ligands is their like. Any other bond to one counts as another species, and so as another step. Whether such a layer would form, or last at a process's temperature, isn't tested here. Each reactant and product is at its lowest found, in a cell of its own with the whole layer. But Ru(C6H6)(chd)* was sought by landing the free molecule, so a lower form may lie behind a barrier. A path may pass through such a form, and the values still count from the given one.", "the_layer_alone_in_rev-vdW-DF2": {"copies_by_their_bonds": {"C to 1 Al": 10}}, "search": "The learned potential PET-MAD began 32 scans, tried tops in 80 further arrangements of the spectators, and refined the lowest. DFT tried 2 of its lowest paths, and a lower one may exist. Moves between sites, of the spectators too, are taken to be faster than the step.", "known_errors": ["Against 15 barriers of small molecules on Ru, Rh, Ir and NiAl, derived from measurements (three are those of functionals that match molecular beams, one of them RPBE), the mean absolute error was 0.41 eV (46% of the mean size) in rev-vdW-DF2, 0.50 (55%) in r²SCAN+rVV10, 0.35 (39%) in optB88-vdW and 0.16 (18%) in RPBE. On average rev-vdW-DF2 put the 7 from the gas 0.56 eV (77%) too low, the 5 splittings on the surface 0.29 eV (31%) too low and the 3 recombinations 0.28 eV (22%) too high. In rev-vdW-DF2, 29 differences between them of over 0.2 eV (0.87 on average) were 58% off, and 86% had the right sign. So rev-vdW-DF2 missed our pass mark (0.2 eV and 25%, with differences under 50% off and 85% right in sign). RPBE met it. Trends between faces are barely tested. No measured case had a halogen, a precursor or a large ligand, or was on Mo or a silicide.", "In all 26 whole reactions that were checked against tabulated enthalpies (of metal halides, carbonyls and RuO₄), all four methods put the way from the gaseous precursor to the film too far uphill, by a mean 1.6 to 1.9 eV a molecule (47% to 57% of the mean size). Their spread doesn't show this error, and how it's shared among the steps is unknown.", "That check is of clean faces. Among spectators only two values were checked, water's binding among O on Ru and CO's barrier to burning among O on Rh (with 0.44 of a layer, against the measured 0.5), and the mean absolute error was 0.18 eV (20% of the mean size) in rev-vdW-DF2, 0.33 (37%) in r²SCAN+rVV10, 0.18 (21%) in optB88-vdW and 0.27 (30%) in RPBE. These are too few for a pass.", "A lower arrangement may exist. A fragment that is no step's reactant has seldom had such a start.", "Of 161 random states and tops on covered faces, a search twice as long from another seed found one lower by over 0.1 eV for 29 (18%), by 1.12 eV at most, and only a higher one for 25. It found one for 1 of the 2 that had none.", "In 14 random cases with no spin in the narrower cells, VASP's r²SCAN+rVV10 gave the saddles' heights over their two ends within 0.008 eV of this program's on average (1.0% of their mean size), and 0.04 eV at worst."], "outcome": "The top is a saddle that was converged on DFT's forces, with a negative curvature along its mode. DFT relaxations from its two sides gave the structures before and after it. Those could stop at 0.05 eV/Å, so either may be a shelf and no true minimum.", "top_above_the_reactants_eV": {"covered": {"rev-vdW-DF2": 1.79, "r²SCAN+rVV10": 1.64, "optB88-vdW": 1.76, "RPBE": 2.8, "range": "1.16 eV, 58% of their mean size (0.15 eV without RPBE)"}}, "top_above_the_free_molecule_eV": {"covered": {"rev-vdW-DF2": 1.01, "r²SCAN+rVV10": 0.75, "optB88-vdW": 0.77, "RPBE": 3.4, "range": "2.65 eV, 179% of their mean size (0.26 eV without RPBE)", "signs": "agree"}}, "rates": {"about": "By transition-state theory, at kT/h over the highest in free energy of the top and the two sides, with no tunnelling, diffusion or count of equivalent paths. Where two fragments meet, a constant is per site, and is to be multiplied by both coverages. The adsorbate's atoms vibrate harmonically on a rigid slab, with imaginary modes and those under 50 cm⁻¹ raised to that, which understates the entropy of what is loosely bound. They leave out the layer's own vibrations and the entropy of its arrangements. The products apart have no energy here, so no rise to them is counted.", "°C": [200, 300, 400], "forward": {"rev-vdW-DF2_zero_point_change_to_the_top_eV": -0.04, "rev-vdW-DF2_prefactor_over_the_top_at_300_°C_per_s": "7.0e+11", "log10_rate_constant_per_s": {"rev-vdW-DF2": [-6.8, -3.5, -1.2], "r²SCAN+rVV10": [-5.2, -2.2, -0.1], "optB88-vdW": [-6.5, -3.3, -1.0], "RPBE": [-17.6, -12.4, -8.8], "range": [12.4, 10.2, 8.7], "range_without_RPBE": [1.6, 1.3, 1.1]}}, "from_the_gas": {"about": "Of an ideal gas that is trapped at every collision, and then either leaves or takes this step, on 15 sites a nm². It assumes a free way to where the path begins, which may be a ready hole in the layer, so the real chance may be orders of magnitude lower.", "collisions_per_site_and_s_at_10_Pa": [5000.0, 4600.0, 4200.0], "log10_chance_per_collision_if_the_way_in_is_free": {"rev-vdW-DF2": [-16.8, -14.8, -13.4], "r²SCAN+rVV10": [-14.1, -12.6, -11.5], "optB88-vdW": [-14.2, -12.7, -11.6], "RPBE": [-42.3, -35.9, -31.3], "range": [28.2, 23.3, 19.8], "range_without_RPBE": [2.7, 2.2, 1.9]}}}, "in_rev-vdW-DF2": {"apart": {"Ru(C6H6)(chd)*": "no bond to the slab"}, "along_the_path": {"before": {"eV_against_the_top_on_the_structures_mesh": -0.37, "parting_Ru1–C20_Å": 2.13, "bonded": "C to 1 Al"}, "top": {"eV_against_the_top_on_the_structures_mesh": 0.0, "parting_Ru1–C20_Å": 2.84, "bonded": "C to 1 Al (×4); Ru to a spectator's H (×2)"}, "after": {"eV_against_the_top_on_the_structures_mesh": -0.22, "parting_Ru1–C20_Å": 3.41, "bonded": "C to 1 Al (×4); Ru to a spectator's C (×2)"}}, "at_the_top": {"bonds_to_the_slab_Å": {"C16–Al(s)": [2.18], "C20–Al(s)": [2.32], "C22–Al(s)": [2.16], "C26–Al(s)": [2.37]}, "own_bonds_Å": {"Ru1–C2": 2.09, "Ru1–C4": 2.09, "C2–C4": 1.44, "Ru1–C6": 2.12, "C4–C6": 1.44, "C6–C8": 1.52, "C8–C11": 1.54, "Ru1–C14": 2.13, "C2–C14": 1.43, "C11–C14": 1.52, "C16–C18": 1.42, "C18–C20": 1.39, "C20–C22": 1.5, "C22–C24": 1.43, "C16–C26": 1.49, "C24–C26": 1.39}, "bader_charge_e": -1.0, "bader_charges_e": {"Ru1": 0.54, "C2": -0.1, "C4": -0.1, "C6": -0.09, "C8": 0.05, "C11": 0.05, "C14": -0.09, "C16": -0.42, "C18": -0.07, "C20": -0.34, "C22": -0.44, "C24": -0.07, "C26": -0.31}, "work_function_eV": {"the_layer_alone": 5.01, "with_it": 4.33}, "moment_of_the_cell_μB": 0.56, "wavenumbers_cm-1": "29i 47 62 64 87 119 128 145 153 168 221 239 257 275 369 395 409 413 454 510 533 565 581 603 605 676 722 747 758 779 816 828 840 859 871 881 883 913 921 931 984 988 994 1002 1003 1044 1086 1096 1122 1125 1138 1163 1222 1243 1291 1296 1312 1317 1368 1378 1380 1402 1410 1437 1444 1447 1503 2906 2907 2918 2947 2965 3009 3016 3053 3060 3069 3072 3074 3099 3116", "to_the_nearest_spectators_Å": ["Ru1–H(l) 2.00", "Ru1–H(l) 2.00", "H25–H(l) 1.87", "H23–H(l) 1.88", "H17–H(l) 1.90"]}}, "notes": ["The clean face's top is no saddle.", "In RPBE the reactant lies above the free molecule at this structure, so barriers and rates from that state mean little there."], "run_times": ["a search for a fragment's layers with the learned potential PET-MAD (214 atoms): 13,337 s on 16 vCPUs (Intel Xeon).", "anneals by molecular dynamics, and relaxations with a learned potential, and not DFT (166 atoms): 128 s on one shared H100.", "relaxations with a learned potential, and not DFT (166 atoms): 1 s on one shared H100.", "rev-vdW-DF2 relaxation of a slab in our DFT code, 4 runs (166 atoms): 156 to 810 s each on 16 vCPUs (AMD EPYC, Intel Xeon).", "rev-vdW-DF2 single point on a slab in our DFT code, with a search for lower electronic states, 3 runs (166 atoms): 47 to 660 s each on 16 vCPUs (AMD EPYC, Intel Xeon).", "a search for a fragment's poses with the learned potential PET-MAD (153 atoms): 1,210 s on 16 vCPUs (AMD EPYC).", "a search for a step's saddles with the learned potential PET-MAD, 2 runs (153 to 193 atoms): 7,087 to 8,009 s each on 16 vCPUs (AMD EPYC).", "a search for a fragment's poses among spectators with the learned potential PET-MAD (193 atoms): 1,170 s on 16 vCPUs (AMD EPYC).", "rev-vdW-DF2 search for a saddle and its ends in our DFT code, with the learned potential PET-MAD choosing the steps (193 atoms): 20,911 s on 16 vCPUs (AMD EPYC).", "r²SCAN+rVV10 single point on a slab in our DFT code, with a search for lower electronic states (166 atoms): 341 s on 16 vCPUs (Intel Xeon).", "optB88-vdW single point on a slab in our DFT code, with a search for lower electronic states (166 atoms): 135 s on 16 vCPUs (Intel Xeon).", "RPBE single point on a slab in our DFT code, with a search for lower electronic states (166 atoms): 164 s on 16 vCPUs (Intel Xeon).", "rev-vdW-DF2 single point on a slab in our DFT code, with a search for lower electronic states (193 atoms): 277 s on 32 vCPUs (AMD EPYC).", "r²SCAN+rVV10 single point on a slab in our DFT code, with a search for lower electronic states (193 atoms): 281 s on 32 vCPUs (AMD EPYC).", "optB88-vdW single point on a slab in our DFT code, with a search for lower electronic states (193 atoms): 204 s on 32 vCPUs (AMD EPYC).", "RPBE single point on a slab in our DFT code, with a search for lower electronic states (193 atoms): 386 s on 32 vCPUs (Intel Xeon).", "rev-vdW-DF2 force constants of an adsorbate by finite differences in our DFT code, 5 runs (193 atoms): 1,520 to 3,572 s each on 16 vCPUs (AMD EPYC, Intel Xeon)."]}